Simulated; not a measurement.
{"material": "amorphous SiO₂/largely crystalline HfO₂ with an oxide layer of 50% Ce and 50% Zr", "family": "dipole layers between amorphous silica and largely crystalline hafnia", "design": {"dopant": "Ce", "codopant": "Zr", "share": 50}, "added_cations_1e14_per_cm2": {"Ce": 3.63, "Zr": 3.63}, "method": "Learned potentials made this structure. NEP89 quenched the two films, and PET-MAD relaxed them, and then, with every mass set to 25 u, melted the middle of the stack at 5000 K, held it at 3200 K for 4.5 ps, cooled it to 1400 K in 9 ps and then to 100 K, and relaxed it. r²SCAN at 500 eV (PAW, Γ point, dipole correction) then relaxed it for up to 12 steps, towards 0.12 eV/Å. Atoms tagged 0 stayed where the potentials put them, and those tagged 2 moved as one body. The undoped stacks' and crystalline oxides' values were calculated beforehand in the DFT code, with the same PAW files. A threshold shift is the vacuum step of a blank, which is the same stack with a layer of HfO₂, less this stack's.", "check_against_measurements": "This method missed its check: for six elements, differences between mean shifts were 0.32 V off, where 0.25 was allowed and predicting no change gives 0.44. That supports a large change's direction, and not its size. The other quantities are unchecked. No measured shift was compared for Ce. No measured shift was compared for Zr.", "limits": "There is no silicon channel, gate metal or fixed charge, and the layer was put at the interface by hand. The potentials have no explicit long-range electrostatics. PET-MAD's energies favour large dipoles more than r²SCAN's do, so it probably exaggerates differences between layers. The slab's free faces can set its gap. The melt's height is fixed by an assumed volume for each oxide, which the added thickness mostly repeats.", "note": "This is one small glass. Its step scatters from glass to glass by 0.6 to 1.2 V, depending on the layer, so only the mean of many is a prediction. A state's shares are as the DFT code divides it among the atoms, and another division would give other shares.", "zero_of_the_shifts": "The blank only adds HfO₂ to HfO₂, which should shift nothing, yet its vacuum step lies 0.26 ± 0.05 V from that of the stack with no layer, for an unknown cause. So the zero of these shifts is unsure by about that much, and those from the blank were mostly more negative than the measured ones.", "threshold_shift_of_all_cells_V": {"mean": -0.404, "standard_error": 0.06, "cells": 124, "mean_from_the_stack_with_no_layer": -0.144}, "r2SCAN": {"vacuum_step_hafnia_less_silica_eV": -2.222, "slab_gap_eV": 1.017, "highest_filled_state_shares": {"O": 0.95, "Si": 0.04, "Hf": 0.01, "Zr": 0.0, "Ce": 0.0}, "lowest_empty_state_shares": {"O": 0.04, "Si": 0.0, "Hf": 0.0, "Zr": 0.0, "Ce": 0.95}, "threshold_shift_V": 0.932, "largest_force_left_eV_per_angstrom": 0.082, "dopants": {"Ce": {"effective_coordination_number": 5.02, "oxygen_bond_angstrom": 2.253, "share_of_its_oxygens_on_Si": 0.29, "share_of_its_oxygens_on_Hf": 0.71}, "Zr": {"effective_coordination_number": 5.05, "oxygen_bond_angstrom": 2.062, "share_of_its_oxygens_on_Si": 0.37, "share_of_its_oxygens_on_Hf": 0.42}}, "Si_O_Si_bridges": 39, "oxygens_on_one_Si": 18, "O_O_bonds": 0}, "structure_from_the_learned_potentials": {"cell_angstrom": [10.5, 10.5, 29.0], "elements": "O O O Si O Si Si Si Si O O O Si O O Si O O Si O Si O O Si O Si O Si O Si O O O O O Si O O Si O Si O O O O O O Si O O O O O O O Si O Si Si Si Si O Si O O O O O Si O O O O Hf O Hf Hf O O O O O O O O O Hf Hf O O O Hf O Hf O O O O Hf O Hf O O O Hf O Hf Hf O O O O Hf Hf Hf O Hf Hf O Hf O O O Hf Hf Hf O O O Hf O Hf O O O O O O O O Hf O O O Zr O O O O O O Zr O Ce O Zr O Zr Ce O O Ce O O O O O Ce", "tags": "101001111001011111000011000010001111110101010010000100011110101101010100221221221222211121211122222122112111212212211112111122121221112121111222111111111111111111111111", "positions_angstrom": [[2.976, 5.542, 9.695], [8.64, 5.703, 7.413], [2.421, 9.903, 9.053], [5.654, 4.928, 6.603], [6.681, 10.021, 8.713], [6.209, 1.038, 9.017], [0.728, 1.56, 11.161], [4.525, 2.172, 15.071], [1.61, 4.844, 9.136], [6.353, 4.644, 8.05], [8.553, 8.902, 7.295], [9.066, 9.359, 13.764], [1.719, 0.686, 8.394], [7.776, 0.312, 11.881], [2.09, 9.342, 17.455], [8.033, 0.138, 13.454], [4.875, 0.972, 9.918], [3.001, 7.868, 10.668], [2.967, 1.622, 5.825], [2.766, 3.223, 5.514], [8.082, 9.222, 8.792], [2.188, 3.916, 7.883], [7.605, 7.859, 9.556], [8.681, 7.813, 14.174], [8.873, 7.211, 5.266], [7.969, 4.474, 8.26], [9.904, 9.843, 5.254], [2.728, 4.519, 6.468], [9.697, 2.329, 10.632], [0.227, 0.651, 5.795], [0.451, 7.987, 6.635], [4.494, 1.259, 5.332], [9.206, 4.126, 12.434], [9.131, 10.14, 9.557], [8.467, 4.528, 9.799], [3.382, 7.084, 9.262], [1.445, 1.632, 9.704], [6.185, 6.317, 11.067], [8.563, 2.838, 5.872], [4.037, 9.035, 13.484], [8.208, 5.837, 5.842], [7.507, 1.651, 9.79], [2.876, 1.287, 7.419], [3.948, 1.139, 13.949], [8.455, 3.114, 7.486], [5.592, 3.574, 5.738], [1.388, 2.482, 12.295], [9.53, 8.482, 6.081], [0.432, 0.506, 7.41], [6.58, 5.996, 5.795], [1.726, 0.815, 5.133], [7.438, 5.15, 15.292], [4.114, 5.325, 6.729], [0.811, 6.047, 8.422], [7.326, 1.817, 5.457], [6.098, 7.657, 10.151], [4.91, 8.496, 16.167], [3.085, 10.372, 13.481], [6.338, 6.073, 12.635], [1.43, 6.865, 7.17], [8.757, 0.812, 10.66], [1.761, 5.754, 6.018], [9.563, 3.968, 10.859], [0.583, 4.376, 10.317], [8.563, 4.352, 5.186], [2.673, 0.096, 11.94], [5.712, 1.647, 7.57], [4.978, 7.294, 9.005], [5.797, 2.002, 5.999], [5.503, 8.89, 10.988], [2.737, 7.598, 7.8], [9.898, 2.016, 5.491], [8.207, 3.113, 22.054], [9.681, 10.112, 23.438], [6.918, 4.889, 20.217], [9.682, 3.112, 23.438], [1.843, 8.362, 22.335], [2.375, 7.12, 15.454], [0.476, 4.86, 23.806], [2.956, 6.612, 22.051], [1.13, 0.997, 17.484], [5.677, 6.614, 21.857], [8.535, 1.363, 23.867], [3.284, 4.862, 23.865], [8.205, 6.615, 22.055], [2.022, 5.289, 13.126], [3.036, 4.83, 18.701], [0.26, 3.279, 19.775], [0.476, 8.362, 23.809], [6.66, 10.188, 14.234], [5.676, 10.112, 21.858], [3.073, 1.482, 18.033], [1.626, 6.396, 18.008], [0.53, 6.451, 15.998], [0.43, 3.111, 21.85], [5.724, 1.361, 23.814], [2.958, 3.112, 22.05], [8.536, 8.364, 23.867], [4.43, 3.111, 23.441], [9.686, 4.947, 19.775], [7.094, 1.363, 22.342], [3.283, 1.363, 23.864], [10.274, 0.342, 11.554], [4.419, 5.012, 20.127], [7.095, 4.863, 22.341], [1.825, 9.864, 14.349], [5.651, 6.61, 19.627], [0.301, 6.553, 19.642], [0.427, 10.111, 21.852], [4.319, 6.04, 17.805], [0.428, 6.612, 21.852], [8.537, 4.864, 23.866], [7.819, 4.908, 17.156], [7.092, 8.363, 22.344], [1.846, 4.86, 22.335], [1.515, 1.473, 20.15], [7.84, 3.607, 14.023], [3.804, 9.913, 10.476], [9.245, 0.362, 16.541], [4.427, 10.111, 23.442], [7.47, 7.226, 13.173], [4.546, 8.275, 19.063], [1.686, 4.917, 20.233], [5.817, 3.289, 19.751], [1.844, 1.362, 22.335], [9.681, 6.612, 23.438], [6.843, 8.324, 20.212], [5.725, 4.861, 23.811], [4.323, 1.38, 16.495], [4.428, 6.61, 23.441], [5.68, 3.111, 21.857], [5.698, 9.987, 19.678], [6.861, 10.124, 17.98], [8.73, 3.212, 16.072], [3.283, 8.362, 23.863], [9.497, 6.046, 17.336], [0.476, 1.363, 23.806], [4.079, 3.061, 18.664], [1.696, 8.209, 20.228], [9.771, 8.297, 19.254], [0.099, 2.71, 16.713], [2.955, 10.112, 22.051], [8.204, 10.113, 22.054], [5.724, 8.362, 23.816], [3.429, 7.816, 17.269], [1.565, 3.406, 18.079], [0.866, 1.822, 15.092], [3.9, 0.311, 19.286], [9.565, 2.418, 18.502], [10.298, 8.401, 16.43], [8.41, 1.584, 14.075], [5.775, 8.413, 14.471], [6.538, 1.394, 20.176], [7.414, 1.392, 16.683], [6.531, 4.514, 12.865], [0.683, 10.147, 15.963], [0.7, 4.419, 15.581], [1.722, 3.42, 14.025], [2.763, 7.096, 13.062], [5.041, 6.654, 13.474], [9.97, 6.87, 14.29], [8.298, 8.326, 17.641], [6.102, 2.546, 14.97], [7.701, 7.98, 15.5], [3.487, 3.41, 14.94], [6.781, 3.29, 17.92], [6.962, 6.563, 18.029], [0.912, 9.958, 19.468]]}, "structure_after_r2SCAN": {"cell_angstrom": [10.5, 10.5, 29.0], "elements": "O O O Si O Si Si Si Si O O O Si O O Si O O Si O Si O O Si O Si O Si O Si O O O O O Si O O Si O Si O O O O O O Si O O O O O O O Si O Si Si Si Si O Si O O O O O Si O O O O Hf O Hf Hf O O O O O O O O O Hf Hf O O O Hf O Hf O O O O Hf O Hf O O O Hf O Hf Hf O O O O Hf Hf Hf O Hf Hf O Hf O O O Hf Hf Hf O O O Hf O Hf O O O O O O O O Hf O O O Zr O O O O O O Zr O Ce O Zr O Zr Ce O O Ce O O O O O Ce", "tags": "101001111001011111000011000010001111110101010010000100011110101101010100221221221222211121211122222122112111212212211112111122121221112121111222111111111111111111111111", "positions_angstrom": [[3.007, 5.563, 9.67], [8.64, 5.703, 7.413], [2.428, 9.902, 9.046], [5.654, 4.928, 6.603], [6.681, 10.021, 8.713], [6.242, 1.06, 8.994], [0.746, 1.602, 11.12], [4.618, 2.304, 14.902], [1.641, 4.856, 9.118], [6.353, 4.644, 8.05], [8.553, 8.902, 7.295], [9.137, 9.455, 13.644], [1.719, 0.686, 8.394], [7.788, 0.419, 11.845], [2.125, 9.458, 17.295], [8.122, 0.257, 13.399], [4.923, 1.024, 9.923], [3.047, 7.876, 10.656], [2.967, 1.622, 5.825], [2.766, 3.223, 5.514], [8.082, 9.222, 8.792], [2.188, 3.916, 7.883], [7.628, 7.856, 9.555], [8.754, 7.897, 14.008], [8.873, 7.211, 5.266], [7.969, 4.474, 8.26], [9.904, 9.843, 5.254], [2.728, 4.519, 6.468], [9.714, 2.37, 10.625], [0.227, 0.651, 5.795], [0.451, 7.987, 6.635], [4.494, 1.259, 5.332], [9.301, 4.212, 12.399], [9.135, 10.136, 9.561], [8.477, 4.551, 9.796], [3.404, 7.093, 9.227], [1.446, 1.664, 9.666], [6.131, 6.326, 10.999], [8.563, 2.838, 5.872], [4.154, 9.182, 13.36], [8.208, 5.837, 5.842], [7.553, 1.679, 9.725], [2.876, 1.287, 7.419], [4.057, 1.294, 13.749], [8.455, 3.114, 7.486], [5.592, 3.574, 5.738], [1.46, 2.539, 12.208], [9.53, 8.482, 6.081], [0.432, 0.506, 7.41], [6.58, 5.996, 5.795], [1.726, 0.815, 5.133], [7.577, 5.301, 15.179], [4.114, 5.325, 6.729], [0.811, 6.047, 8.422], [7.326, 1.817, 5.457], [6.111, 7.683, 10.11], [4.984, 8.662, 16.025], [3.19, 10.508, 13.338], [6.394, 6.155, 12.559], [1.43, 6.865, 7.17], [8.783, 0.853, 10.612], [1.761, 5.754, 6.018], [9.608, 4.015, 10.818], [0.624, 4.393, 10.301], [8.563, 4.352, 5.186], [2.722, 0.162, 11.812], [5.712, 1.647, 7.57], [4.983, 7.383, 8.958], [5.797, 2.002, 5.999], [5.545, 8.902, 10.988], [2.737, 7.598, 7.8], [9.898, 2.016, 5.491], [8.324, 3.282, 21.822], [9.798, 10.281, 23.206], [7.03, 5.05, 19.974], [9.8, 3.282, 23.207], [1.961, 8.531, 22.103], [2.458, 7.276, 15.254], [0.594, 5.03, 23.574], [3.074, 6.781, 21.819], [1.239, 1.132, 17.297], [5.795, 6.783, 21.625], [8.653, 1.533, 23.635], [3.402, 5.032, 23.633], [8.322, 6.785, 21.823], [2.099, 5.429, 12.986], [3.156, 4.988, 18.486], [0.381, 3.442, 19.568], [0.593, 8.532, 23.577], [6.772, 10.343, 14.237], [5.794, 10.282, 21.626], [3.167, 1.663, 17.852], [1.743, 6.549, 17.788], [0.624, 6.591, 15.818], [0.547, 3.281, 21.619], [5.842, 1.531, 23.582], [3.076, 3.282, 21.818], [8.653, 8.534, 23.635], [4.548, 3.28, 23.209], [9.798, 5.096, 19.554], [7.211, 1.533, 22.11], [3.401, 1.532, 23.632], [10.307, 0.382, 11.527], [4.521, 5.178, 19.919], [7.213, 5.032, 22.109], [1.954, 10.005, 14.231], [5.757, 6.775, 19.412], [0.4, 6.71, 19.41], [0.545, 10.28, 21.62], [4.433, 6.203, 17.591], [0.545, 6.782, 21.62], [8.654, 5.034, 23.634], [7.955, 5.061, 17.034], [7.209, 8.533, 22.112], [1.963, 5.03, 22.103], [1.662, 1.633, 19.917], [7.939, 3.724, 13.928], [3.875, 9.948, 10.388], [9.334, 0.473, 16.429], [4.545, 10.281, 23.21], [7.556, 7.313, 12.999], [4.635, 8.433, 18.881], [1.795, 5.091, 20.004], [5.92, 3.452, 19.534], [1.962, 1.532, 22.103], [9.798, 6.782, 23.206], [6.959, 8.489, 19.972], [5.842, 5.031, 23.579], [4.4, 1.492, 16.308], [4.546, 6.78, 23.209], [5.797, 3.281, 21.625], [5.796, 10.149, 19.469], [6.95, 10.255, 17.765], [8.833, 3.348, 15.946], [3.4, 8.532, 23.631], [9.622, 6.242, 17.21], [0.593, 1.532, 23.574], [4.205, 3.234, 18.426], [1.805, 8.374, 19.987], [9.877, 8.476, 19.068], [0.209, 2.841, 16.533], [3.073, 10.282, 21.819], [8.322, 10.283, 21.822], [5.841, 8.532, 23.584], [3.508, 7.971, 17.119], [1.677, 3.557, 17.871], [0.97, 1.953, 14.932], [4.014, 0.472, 19.06], [9.688, 2.53, 18.336], [10.374, 8.536, 16.24], [8.54, 1.693, 14.014], [5.87, 8.559, 14.356], [6.656, 1.552, 19.933], [7.517, 1.534, 16.519], [6.599, 4.603, 12.805], [0.774, 10.284, 15.79], [0.778, 4.556, 15.418], [1.817, 3.565, 13.86], [2.889, 7.225, 12.922], [5.124, 6.766, 13.426], [10.051, 6.969, 14.123], [8.395, 8.486, 17.446], [6.2, 2.67, 14.827], [7.785, 8.059, 15.341], [3.59, 3.554, 14.788], [6.882, 3.437, 17.717], [7.073, 6.728, 17.826], [0.979, 10.123, 19.26]]}, "run_times": ["melt and quench of 2 cells with the learned potential PET-MAD, 64 runs (168 atoms): 3,961 to 6,236 s each on 4 vCPUs (AMD EPYC, Intel Xeon).", "r²SCAN relaxation, 126 runs (168 atoms): 419 to 7,261 s each on 16 vCPUs (AMD EPYC, Intel Xeon).", "HSE06 single point, 4 runs (168 atoms): 572 to 2,660 s each on 16 vCPUs (AMD EPYC, Intel Xeon).", "r²SCAN relaxation, with no result as it passed its time limit: 21,604 s on 16 vCPUs (AMD EPYC)."]}